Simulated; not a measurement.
{"formula": "EuSn3", "space_group": "Pm-3m", "property": "magnetic ordering temperature, exchange couplings and magnons", "method": {"name": "r²SCAN+U (U = 5.4 eV on Eu) linear response, with a classical Monte Carlo", "program": "The DFT code and UppASD 6.0.2"}, "notes": ["The spins are turned slightly, with all the electrons free to relax, and the energy is mapped on E = −Σ J e·e over pairs of unit vectors, so a positive J favours parallel spins.", "The Curie–Weiss temperature is much rougher than an ordering temperature, and can have the wrong sign where couplings compete.", "A coupling's neighbours are the number of such pairs that an atom of its first site has, on average.", "The values leave out spin–orbit coupling.", "The remaining notes are on the crystal's structure and ground state.", "r²SCAN puts Eu's filled 4f levels too high, which narrows the gap of a compound of divalent Eu or closes it, and its volume can be 5% too small.", "r²SCAN can choose the wrong magnetic order in a metal."], "caution": "Some of these results are doubtful; see the notes after them.", "structure": {"cell": {"a": 4.756}, "sites": [["Eu", "1a", 0, 0, 0], ["Sn", "3c", 0, 0.5, 0.5]], "relaxed_in": "r²SCAN", "starting_structure": "a calculated one from the Materials Project"}, "values": {"neel_temperature_K": 40, "mean_field_temperature_K": 51, "curie_weiss_temperature_K": -102, "model_keeps_the_order": true, "magnon_bandwidth_meV": 6.3, "fastest_magnon_speed_km_per_s": 4.4, "mean_spins_with_what_they_induce_μB": {"Eu": 7.07}, "chief_couplings": [{"pair": "Eu–Eu", "distance_Å": 4.76, "neighbours": 6, "spins": "33% opposed", "J_meV": -0.22}, {"pair": "Eu–Eu", "distance_Å": 6.73, "neighbours": 12, "spins": "67% opposed", "J_meV": -1.76}, {"pair": "Eu–Eu", "distance_Å": 8.24, "neighbours": 8, "spins": "opposed", "J_meV": -0.56}, {"pair": "Eu–Eu", "distance_Å": 10.64, "neighbours": 24, "spins": "33% opposed", "J_meV": -0.08}, {"pair": "Eu–Eu", "distance_Å": 13.45, "neighbours": 12, "spins": "parallel", "J_meV": 0.2}]}, "measured": ["The measured magnetic order is antiferromagnetic, by magnetic susceptibility, on a single crystal, at low temperature (Mori et al., Journal of the Physical Society of Japan, 2014).", "The measured Néel temperature is 36.4 K, by specific heat and thermal expansion, on a single crystal (Mori et al., Journal of the Physical Society of Japan, 2014).", "A real order can be non-collinear, or repeat over a longer distance than any of the few arrangements that are calculated.", "Measured: Néel temperature 36.5 K (in 6.5 kOe field, magnetic measurements)."], "ground_state": {"method": "r²SCAN", "program": "dft", "energy_above_hull_meV_per_atom": 0, "magnetic_order": "antiferromagnetic"}, "notes_on_the_results": {"notes": ["Europium's couplings are weak, so they can be sensitive to the PAW data, to the U, and to the orbitals on which that acts, which here are orthogonalised pseudo-atomic ones.", "In this calculation it is a metal.", "All of one atom's couplings add up to: Eu +13.3 meV. In such a sum each counts as positive where it favours this order. The model fades them out between 12 and 24 Å, and each sum is of the faded ones, though the chief couplings are given whole. In the model, parallel spins lie 20 meV per spin above this order, with the structure held.", "In the model this order is stable against every small turn, so no spiral, canting or other order lies lower.", "Couplings that oppose this order cancel 44% of those that favour it. The Monte Carlo's figure is sensitive to errors in that share.", "The magnons are from linear spin-wave theory without anisotropy. The long waves' speed in the slowest direction couldn't be settled. The higher magnons would be broadened by the electrons' spin flips.", "The response is on a k-mesh of 432 points, with a smearing of 0.1 eV.", "A metal's distant couplings converge slowly. In our test on 142 metals of up to 16 atoms, by the force theorem, a k-mesh 1.5 times as fine, with the couplings faded out by 36 Å, changed the mean-field temperature by a median 1%. It changed those stiffnesses and magnon speeds that we would give as values by a median 3%, and one in ten by over 14%, and it reversed the order's stability against small turns in 9 of the metals.", "The remaining notes are on the crystal's structure and ground state.", "Learned potentials relaxed some other structures of this formula and put them higher, and DFT didn't calculate them, so one may still be lower."]}, "run_times": {"this_property": ["r²SCAN+U single point (8 atoms, 64 k-points, spin-polarised, light settings): 9 s on 4 vCPUs (AMD EPYC).", "r²SCAN+U single point with exchange couplings (8 atoms, 432 k-points, spin-polarised): 18 min on 8 vCPUs (Intel Xeon).", "UppASD, classical Heisenberg Monte Carlo temperature scan with the model's ground state and spin waves (2 spins and 514 couplings per cell, supercells of some thousands of spins): 4.1 min on 2 vCPUs (AMD EPYC).", "Together these used 2.5 vCPU-hours."]}}